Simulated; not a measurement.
{"formula": "Li3N", "space_group": "P6/mmm", "property": "shifts of the vibrations at Γ with pressure", "method": {"name": "harmonic modes at Γ, from force constants by perturbation theory in r²SCAN, in cells with 2% less and more volume, with the shape and atoms relaxed", "program": "The DFT code, with our own scripts for the modes and their slopes", "known_error": "In our tests on 14 insulators without moments, half of 62 measured slopes, all under 10 cm⁻¹ per GPa, were met within 0.4, and nine in ten within 1.1."}, "notes": ["A Grüneisen parameter is −d ln ν/d ln V, and a slope is that times the frequency over the bulk modulus, both at zero pressure and 0 K.", "A line whose frequency is imaginary or zero is given no shift.", "Polar modes are taken at their transverse frequencies.", "In our tests, two codes' Grüneisen parameters differed by up to 0.15 for lines above 170 cm⁻¹, and mostly by up to 0.4 for those from 90 to 150, and none under 90 was compared.", "A negative frequency is an imaginary one.", "The remaining notes are on the crystal's structure and ground state.", "The gap in r²SCAN is typically 20 to 30% too narrow, by our tests."], "caution": "Some of these results are doubtful; see the notes after them.", "values": {"highest_mode_slope_cm-1_per_GPa": 20.6, "highest_mode_gruneisen_parameter": 1.7, "least_gruneisen_parameter_of_modes_from_50_cm-1": -0.22, "modes": [{"frequency_cm-1": -31, "symmetry": "B1g", "allowed_in": "neither Raman nor infrared", "gruneisen_parameter": null, "slope_cm-1_per_GPa": null, "kinetic_energy_and_motion": "Li 100%"}, {"frequency_cm-1": 326, "symmetry": "E1u", "allowed_in": "infrared", "gruneisen_parameter": -0.22, "slope_cm-1_per_GPa": -1.3, "kinetic_energy_and_motion": "Li 83%, N 17%"}, {"frequency_cm-1": 432, "symmetry": "E1u", "allowed_in": "infrared", "gruneisen_parameter": 2.12, "slope_cm-1_per_GPa": 16.3, "kinetic_energy_and_motion": "Li 57%, N 43%; stretches Li–N"}, {"frequency_cm-1": 505, "symmetry": "A2u", "allowed_in": "infrared", "gruneisen_parameter": 0.39, "slope_cm-1_per_GPa": 3.5, "kinetic_energy_and_motion": "Li 71%, N 29%"}, {"frequency_cm-1": 630, "symmetry": "E2g", "allowed_in": "Raman", "gruneisen_parameter": 1.0, "slope_cm-1_per_GPa": 11.2, "kinetic_energy_and_motion": "Li 100%"}, {"frequency_cm-1": 681, "symmetry": "A2u", "allowed_in": "infrared", "gruneisen_parameter": 1.7, "slope_cm-1_per_GPa": 20.6, "kinetic_energy_and_motion": "Li 69%, N 31%; stretches Li–N"}], "bulk_modulus_GPa": 56, "percent_change_of_axes_for_1_percent_of_volume": {"a": 0.33, "c": 0.34}}, "structure": {"cell": {"a": 3.61, "c": 3.856}, "sites": [["Li", "1a", 0, 0, 0], ["Li", "2d", "1/3", "2/3", 0.5], ["N", "1b", 0, 0, 0.5]], "relaxed_in": "r²SCAN", "starting_structure": "a measured one from the Crystallography Open Database"}, "ground_state": {"method": "r²SCAN", "program": "dft", "energy_above_hull_meV_per_atom": 0, "magnetic_order": "none"}, "notes_on_the_results": {"notes": ["The lowest frequency is too near zero to tell whether the crystal would distort, since for such a vibration a real one under 48 cm⁻¹ can't be told from an imaginary one.", "Its harmonic spectrum, by frozen waves, has a mode of 31i cm⁻¹ at Γ, so the crystal may distort at 0 K, and all of this is for the undistorted structure."]}, "run_times": {"this_property": ["r²SCAN relaxation in a fixed cell, 5 runs (4 atoms, 10×10×10 k-mesh, 1 step): 5 to 7 s each on 4 vCPUs (AMD EPYC), summing to 29 s.", "r²SCAN DFPT Γ-point phonons with their ground state, 3 runs (4 atoms, 448 k-points): 7 to 8 s each on 4 vCPUs (AMD EPYC), summing to 23 s.", "Together these used 3.5 vCPU-minutes."]}}